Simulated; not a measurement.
{"formula": "C9H11FN6O2", "space_group": "P-1", "property": "band gap", "method": {"name": "HSE06, without phonons or spin–orbit coupling, but for the values that name the coupling", "program": "dft", "known_error": "In our tests on crystals of molecules or rare-gas atoms, HSE06's gap was 2 to 4.6 eV narrower than our G₀W₀'s and 3.8 narrower than one measured band gap, though 0.3 above one edge of absorption."}, "notes": ["Coordinates of k are in the reciprocal axes of the conventional cell."], "values": {"band_gap_eV": 4.23, "gap_type": "direct", "valence_top_at": "zone-boundary point k = (0.5, 0, 0)", "conduction_bottom_at": "zone-boundary point k = (0.5, 0, 0)", "least_direct_gap_eV": 4.23, "band_gap_with_spin_orbit_eV": 4.23}, "structure": {"cell": {"a": 4.336, "b": 10.149, "c": 12.439, "alpha": 76.25, "beta": 88.43, "gamma": 81.62}, "sites": [["C", "2i", 0.0156, 0.2048, 0.1585], ["C", "2i", 0.066, 0.8078, 0.9483], ["C", "2i", 0.0882, 0.6466, 0.3474], ["C", "2i", 0.1934, 0.2999, 0.1673], ["C", "2i", 0.2292, 0.3643, 0.9702], ["C", "2i", 0.3328, 0.842, 0.2586], ["C", "2i", 0.3608, 0.745, 0.4547], ["C", "2i", 0.4331, 0.8442, 0.3654], ["C", "2i", 0.4754, 0.7374, 0.5682], ["H", "2i", 0.0779, 0.7352, 0.178], ["H", "2i", 0.1421, 0.5136, 0.5933], ["H", "2i", 0.1803, 0.4441, 0.7393], ["H", "2i", 0.2576, 0.3178, 0.2454], ["H", "2i", 0.3024, 0.9042, 0.037], ["H", "2i", 0.2812, 0.7361, 0.6261], ["H", "2i", 0.3393, 0.9582, 0.8918], ["H", "2i", 0.3651, 0.3582, 0.4044], ["H", "2i", 0.4023, 0.1767, 0.4296], ["H", "2i", 0.4356, 0.4523, 0.0828], ["H", "2i", 0.4254, 0.0791, 0.6268], ["O", "2i", 0.3387, 0.4386, 0.8866], ["O", "2i", 0.3927, 0.9216, 0.17], ["N", "2i", 0.0436, 0.2721, 0.9612], ["N", "2i", 0.0801, 0.4495, 0.6648], ["N", "2i", 0.1545, 0.7405, 0.2555], ["N", "2i", 0.1898, 0.6459, 0.4475], ["N", "2i", 0.2524, 0.8958, 0.9588], ["N", "2i", 0.2986, 0.3791, 0.0739], ["F", "2i", 0.0956, 0.8772, 0.7519]], "relaxed_in": "r²SCAN+rVV10", "starting_structure": "a measured one from the Crystallography Open Database"}, "ground_state": {"method": "r²SCAN+rVV10", "program": "dft", "energy_above_hull_meV_per_atom": 151, "band_gap_eV": 3.4, "magnetic_order": "none"}, "notes_on_the_results": {"notes": ["The valence bands are as high at a point near k = (0.5, 0.25, 0.33), to within 0.01 eV.", "Spin–orbit coupling doesn't change the gap in r²SCAN on this structure, and so is taken not to change HSE06's.", "The remaining notes are on the crystal's structure and ground state.", "Its volume ends 6% smaller than in the measured structure from which it began. The calculation leaves out thermal and zero-point expansion."]}, "run_times": {"this_property": ["HSE06 single point with band energies (58 atoms, 12 k-points, bands at 5 k-points): 22 s on 16 vCPUs (AMD EPYC).", "r²SCAN single point, 2 runs (58 atoms): 5 s (20 k-points) and 12 s (96 k-points) on 16 vCPUs (AMD EPYC).", "r²SCAN single point with band energies, 2 runs (58 atoms, 20 k-points): 14 s (bands at 60 k-points) and 22 s (bands at 106 k-points) on 16 vCPUs (AMD EPYC).", "r²SCAN+SOC single point with band energies (58 atoms, 20 k-points, with a search for the band edges over many further k-points): 17 s on 16 vCPUs (AMD EPYC).", "Together these used 25 vCPU-minutes.", "Of these, the runs added for a study of the band edges with spin–orbit coupling (methods run: r²SCAN, r²SCAN+SOC) used 19 vCPU-minutes.", "A calculation may also rest on runs that weren't added for it."]}}